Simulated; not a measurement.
{"material": "Re on AlGaN₂(0001)", "family": "contacts to nitride semiconductors", "design": {"semiconductor": "AlGaN2", "face": "(0001)", "contact": "Re"}, "name": "Re on AlGaN₂(0001)", "semiconductor": "AlGaN2", "semiconductor_face": "(0001)", "contact": "Re", "contact_structure": "hcp", "contact_space_group": "P6_3/mmc", "spin": "none, so any magnetic order is left out", "terminating_element": null, "segregated_element": null, "method": "Periodic cells of alternating semiconductor and contact, each with two interfaces and its own orientation of the contact, which takes the strain. The learned potential PET-MAD chose each cell's endings and arrangement. Our DFT code then relaxed all but the semiconductor's middle in r²SCAN (PAW, 480 eV). A barrier joins r²SCAN's Fermi level to the bulk's HSE06 band edges through the electrostatic potential in that middle, with spin–orbit coupling in the valence edge. It is the named face's, and the interface energy is the mean of that face's and the opposite one's. The interface energy is against the bulk semiconductor and the strained contact, whose strain energy is the learned potential's, at the chemical potentials given, which are in the middle of any range that is left free, and against the pure element for any added atoms. That with no reservoir has each cell at the potentials that favour it least, of those that the two crystals allow with the difference between the two mixed elements held as given. A relaxation has settled once its forces are under 0.12 eV/Å and the next step promises under 0.03 eV, or once they are under 0.35 eV/Å and two steps have gained under 0.03 eV.", "check_against_measurements": {"summary": "This method failed its comparison with measurements on such contacts. Against published electron barriers of 13 contacts on GaN and AlN, it was 1.16 eV off (root mean square), though studies of n-type and p-type layers differ by more than that among themselves. Within one study, the difference between two contacts was 1.00 eV off, which is worse than the 0.42 eV of predicting none. AlGaN₂, BN, most compounds and interface energies are unchecked. That comparison came before the search was made to favour stoichiometric faces, and a rerun of most of its cases was still worse than predicting none. The calculated gaps of GaN and AlN are 3.15 and 5.61 eV, against a measured 3.43 (Liu et al., MRS Proceedings) and 6.02 (Physical Review B 82, 075208, 2010). So these values are this method's, and aren't known to be a real contact's.", "properties": {}}, "notes": ["across this face the ordered alloy is a stack of pure planes, and each face is tried with only three of its four endings, so which parent compound's layer the contact meets, and a surplus of up to a plane, needn't be a preference", "on this polar face the barrier is rough, as the potential's slope in the semiconductor's middle is followed in a straight line to the face", "every interface is clean and at 0 K; the search lets the outer 3 to 4 Å of each crystal mix, which for a reactive metal can take up most or all of the contact, as that may be only 11 Å thick", "the search is short and can miss the lowest arrangement, and the barriers have no image lowering or band bending", "the k-mesh is shifted to leave out the zone's centre, so states at a band's very edge aren't sampled; a negative barrier means that the Fermi level lies in the band, and its size is rough", "VASP supplied the band edges' small steps from the k-mesh to the true extrema, and the spin–orbit shift", "the two mixed elements' chemical potentials differ as the energies of formation of AlN and GaN do, or as nearly as the contact allows", "in choosing the cells, any more or less N than a stoichiometric face has was priced at whichever end of the semiconductor's range of chemical potentials favours it least", "AlGaN₂ is an ordered crystal, which stands for the alloy with equal parts", "the search could add or remove outer atoms, so the element that meets the contact needn't be the one that usually ends this face"], "caution": "Some of these results are doubtful; see the notes after them.", "electron_barrier_eV": 1.91, "hole_barrier_eV": 2.28, "hse06_band_gap_eV": 4.18, "interface_energy_J_per_m2": 2.12, "interface_energy_with_no_reservoir_J_per_m2": 2.64, "values_are": "means over the cells", "cells_without_a_result": 0, "barrier_standard_error_eV": 0.19, "barrier_standard_error_is": "from the 0.27 eV by which such a contact's cells usually scatter", "chemical_potentials_against_the_elements_eV": {"Al": -2.6, "Ga": -0.65, "N": -0.65, "Re": 0.0}, "cells": [{"contact_face": "(0001)", "contact_strains_percent": [-1.2, -1.2], "area_angstrom2": 25.7, "formula": "Al12Ga15N30Re28", "electron_barrier_eV": 1.98, "hole_barrier_eV": 2.2, "interface_energy_J_per_m2": 1.93, "rough_electron_barrier_at_the_opposite_face_eV": 1.03, "k_mesh": [6, 6, 1], "largest_force_eV_per_angstrom": 0.171, "relaxation_settled": true, "thickest_mixed_layer_angstrom": 0.0, "contact_atoms": 28, "contact_atoms_over_3.6_angstrom_from_the_semiconductors": 17, "structure_from_the_learned_potential": {"lattice_angstrom": [[0.0, 5.448, 0.0], [-4.718, -2.724, 0.0], [-1.563, 0.0, 39.528]], "species": ["Re", "Re", "Re", "Re", "Re", "Re", "Re", "Re", "N", "N", "N", "Ga", "Ga", "Ga", "N", "N", "N", "Al", "Al", "Al", "N", "N", "N", "Ga", "Ga", "Ga", "N", "N", "N", "Al", "Al", "Al", "N", "N", "N", "Ga", "Ga", "Ga", "N", "N", "N", "Al", "Al", "Al", "N", "N", "N", "Ga", "Ga", "Ga", "N", "N", "N", "Al", "Al", "Al", "N", "N", "N", "Ga", "Ga", "Ga", "N", "N", "N", "Re", "Re", "Re", "Re", "Re", "Re", "Re", "Re", "Re", "Re", "Re", "Re", "Re", "Re", "Re", "Re", "Re", "Re", "Re", "Re"], "cartesian_positions_angstrom": [[-0.001, 5.44, -14.714], [-2.366, 1.353, -14.632], [-2.354, -1.363, -14.629], [0.004, 2.711, -14.625], [-3.112, 2.729, -12.508], [-0.822, 1.38, -12.504], [-0.801, 4.024, -12.495], [-3.146, -0.008, -12.503], [0.0, 5.442, -10.753], [-1.571, 2.722, -10.669], [-3.146, -0.005, -10.362], [-3.149, 1.808, -9.848], [0.006, 1.809, -9.846], [-1.573, -0.905, -9.845], [-3.148, 1.842, -7.918], [-0.02, 1.798, -7.917], [-1.548, 4.53, -7.917], [-3.146, -0.001, -7.334], [-1.572, 2.723, -7.295], [0.0, -0.001, -7.287], [-3.147, 0.0, -5.458], [-0.001, 0.0, -5.426], [-1.574, 2.724, -5.432], [-4.716, -0.905, -4.746], [-1.577, 4.542, -4.746], [-3.146, 1.813, -4.746], [-4.718, -0.908, -2.798], [-1.573, 4.54, -2.798], [-3.145, 1.816, -2.798], [-3.145, 0.0, -2.226], [0.0, 0.0, -2.226], [-1.573, 2.724, -2.226], [-3.145, 0.0, -0.334], [0.0, 0.0, -0.334], [-1.573, 2.724, -0.334], [-4.718, -0.908, 0.334], [-1.573, 4.54, 0.334], [-3.145, 1.816, 0.334], [-4.718, -0.908, 2.3], [-1.573, 4.54, 2.3], [-3.145, 1.816, 2.3], [-3.145, 0.0, 2.872], [0.0, 0.0, 2.872], [-1.573, 2.724, 2.872], [-3.147, 0.001, 4.774], [-0.001, 0.001, 4.773], [-1.574, 2.725, 4.76], [-4.727, -0.903, 5.427], [-1.573, 4.533, 5.427], [-3.139, 1.822, 5.427], [-1.571, 4.523, 7.396], [-3.132, 1.826, 7.396], [-0.015, 1.826, 7.396], [-3.145, 0.001, 7.929], [-0.0, 0.002, 7.936], [-1.573, 2.725, 8.012], [-3.146, 0.003, 9.796], [-4.719, -2.722, 9.808], [-1.574, 2.726, 10.008], [-4.65, -0.94, 10.515], [-1.578, -0.829, 10.516], [-3.211, 1.776, 10.517], [-1.587, -0.053, 12.35], [-3.875, 1.377, 12.351], [-3.972, -1.319, 12.351], [-4.718, 2.727, 13.592], [-2.353, 4.025, 13.599], [-2.307, 1.399, 13.601], [-0.055, 2.752, 13.602], [-3.932, -1.353, 15.813], [-3.917, 1.363, 15.816], [-1.574, -0.01, 15.816], [-1.569, 2.723, 15.925], [-4.704, 0.003, 18.092], [-2.357, 1.351, 18.096], [-4.716, 2.725, 18.047], [-2.362, 4.094, 18.098], [-3.929, -1.366, 20.344], [-1.562, -0.004, 20.366], [-3.929, 1.36, 20.346], [-1.564, 2.72, 20.324], [-4.713, -0.003, 22.609], [-2.357, 1.368, 22.586], [-4.702, 2.723, 22.593], [-2.356, 4.075, 22.582]]}, "structure_relaxed_in_r2scan": {"lattice_angstrom": [[0.0, 5.448, 0.0], [-4.718, -2.724, 0.0], [-1.562, 0.029, 39.572]], "species": ["Re", "Re", "Re", "Re", "Re", "Re", "Re", "Re", "N", "N", "N", "Ga", "Ga", "Ga", "N", "N", "N", "Al", "Al", "Al", "N", "N", "N", "Ga", "Ga", "Ga", "N", "N", "N", "Al", "Al", "Al", "N", "N", "N", "Ga", "Ga", "Ga", "N", "N", "N", "Al", "Al", "Al", "N", "N", "N", "Ga", "Ga", "Ga", "N", "N", "N", "Al", "Al", "Al", "N", "N", "N", "Ga", "Ga", "Ga", "N", "N", "N", "Re", "Re", "Re", "Re", "Re", "Re", "Re", "Re", "Re", "Re", "Re", "Re", "Re", "Re", "Re", "Re", "Re", "Re", "Re", "Re"], "cartesian_positions_angstrom": [[-0.01, 5.422, -14.701], [-2.373, 1.333, -14.685], [-2.366, -1.376, -14.682], [-0.002, 2.697, -14.673], [-3.124, 2.705, -12.601], [-0.818, 1.356, -12.588], [-0.823, 4.0, -12.557], [-3.153, -0.019, -12.534], [-0.007, 5.443, -10.677], [-1.566, 2.732, -10.566], [-3.146, -0.002, -10.371], [-3.15, 1.82, -9.859], [0.0, 1.81, -9.853], [-1.57, -0.902, -9.84], [-3.152, 1.835, -7.894], [-0.012, 1.802, -7.89], [-1.553, 4.537, -7.883], [-3.145, 0.001, -7.337], [-1.573, 2.723, -7.309], [0.002, 0.001, -7.293], [-3.146, 0.001, -5.439], [0.001, 0.0, -5.411], [-1.573, 2.724, -5.421], [-4.716, -0.905, -4.756], [-1.576, 4.541, -4.757], [-3.144, 1.813, -4.756], [-4.718, -0.908, -2.798], [-1.573, 4.54, -2.798], [-3.145, 1.816, -2.798], [-3.145, 0.0, -2.226], [0.0, 0.0, -2.226], [-1.573, 2.724, -2.226], [-3.145, 0.0, -0.334], [0.0, 0.0, -0.334], [-1.573, 2.724, -0.334], [-4.718, -0.908, 0.334], [-1.573, 4.54, 0.334], [-3.145, 1.816, 0.334], [-4.718, -0.908, 2.3], [-1.573, 4.54, 2.3], [-3.145, 1.816, 2.3], [-3.145, 0.0, 2.872], [0.0, 0.0, 2.872], [-1.573, 2.724, 2.872], [-3.145, 0.0, 4.766], [-0.0, 0.0, 4.767], [-1.573, 2.724, 4.753], [-4.726, -0.903, 5.431], [-1.573, 4.531, 5.431], [-3.138, 1.82, 5.431], [-1.572, 4.524, 7.388], [-3.13, 1.825, 7.388], [-0.016, 1.822, 7.388], [-3.146, -0.0, 7.934], [0.0, -0.001, 7.941], [-1.572, 2.725, 8.028], [-3.145, -0.001, 9.793], [-4.718, -2.724, 9.803], [-1.573, 2.724, 9.999], [-4.648, -0.945, 10.531], [-1.576, -0.829, 10.532], [-3.212, 1.773, 10.532], [-1.572, -0.051, 12.358], [-3.884, 1.387, 12.358], [-3.975, -1.336, 12.357], [-4.718, 2.722, 13.61], [-2.351, 4.042, 13.616], [-2.325, 1.39, 13.619], [-0.039, 2.736, 13.616], [-3.93, -1.349, 15.822], [-3.92, 1.356, 15.825], [-1.58, -0.006, 15.821], [-1.57, 2.725, 15.942], [-4.709, -0.004, 18.07], [-2.36, 1.357, 18.067], [-4.717, 2.722, 18.057], [-2.362, 4.091, 18.066], [-3.929, -1.36, 20.373], [-1.569, 0.005, 20.375], [-3.924, 1.368, 20.37], [-1.567, 2.732, 20.344], [-4.716, 0.003, 22.549], [-2.356, 1.364, 22.556], [-4.719, 2.728, 22.552], [-2.359, 4.086, 22.553]]}}, {"contact_face": "(0001)", "contact_strains_percent": [0.6, 0.6], "area_angstrom2": 60.0, "formula": "Al28Ga28N61Re54", "electron_barrier_eV": 1.83, "hole_barrier_eV": 2.36, "interface_energy_J_per_m2": 2.31, "rough_electron_barrier_at_the_opposite_face_eV": 1.6, "k_mesh": [4, 4, 1], "largest_force_eV_per_angstrom": 0.089, "relaxation_settled": true, "thickest_mixed_layer_angstrom": 0.0, "contact_atoms": 54, "contact_atoms_over_3.6_angstrom_from_the_semiconductors": 32, "structure_from_the_learned_potential": {"lattice_angstrom": [[-1.573, 8.172, 0.0], [-6.291, -5.448, 0.0], [0.773, 0.695, 34.639]], "species": ["Re", "Re", "Re", "Re", "Re", "Re", "Re", "Re", "Re", "Re", "Re", "Re", "Re", "Re", "Re", "Re", "Re", "Re", "N", "N", "N", "N", "N", "N", "N", "Ga", "Ga", "Ga", "Ga", "Ga", "Ga", "Ga", "N", "N", "N", "N", "N", "N", "N", "Al", "Al", "Al", "Al", "Al", "Al", "Al", "N", "N", "N", "N", "N", "N", "N", "Ga", "Ga", "Ga", "Ga", "Ga", "Ga", "Ga", "N", "N", "N", "N", "N", "N", "N", "Al", "Al", "Al", "Al", "Al", "Al", "Al", "N", "N", "N", "N", "N", "N", "N", "Ga", "Ga", "Ga", "Ga", "Ga", "Ga", "Ga", "N", "N", "N", "N", "N", "N", "N", "Al", "Al", "Al", "Al", "Al", "Al", "Al", "N", "N", "N", "N", "N", "N", "N", "Ga", "Ga", "Ga", "Ga", "Ga", "Ga", "Ga", "N", "N", "N", "N", "Al", "N", "N", "Al", "N", "Al", "Al", "Al", "Al", "Al", "N", "N", "N", "N", "N", "Re", "Re", "Re", "Re", "Re", "Re", "Re", "Re", "Re", "Re", "Re", "Re", "Re", "Re", "Re", "Re", "Re", "Re", "Re", "Re", "Re", "Re", "Re", "Re", "Re", "Re", "Re", "Re", "Re", "Re", "Re", "Re", "Re", "Re", "Re", "Re"], "cartesian_positions_angstrom": [[-3.151, 5.513, -14.735], [-2.655, 2.761, -14.71], [-6.294, -3.576, -14.701], [-6.834, -0.861, -14.707], [-7.328, 1.841, -14.675], [-4.714, 0.964, -14.692], [-4.167, -1.732, -14.674], [-2.072, 0.034, -14.654], [-5.233, 3.716, -14.652], [-2.206, 4.269, -12.618], [-5.652, -2.121, -12.626], [-6.925, 3.309, -12.62], [-1.598, 1.725, -12.603], [-6.257, 0.479, -12.566], [-3.545, -0.134, -12.54], [-4.349, 2.51, -12.535], [-2.521, 7.009, -12.494], [-4.762, 5.289, -12.489], [-3.154, 5.475, -10.831], [-4.701, -2.698, -10.627], [-7.845, 2.694, -10.62], [-1.585, 2.69, -10.583], [-6.299, 0.043, -10.454], [-3.196, -0.021, -10.43], [-4.67, 2.702, -10.43], [-6.284, -3.645, -9.916], [-1.545, 4.53, -9.887], [-4.722, 4.505, -9.853], [-1.609, -0.88, -9.846], [-6.272, 1.83, -9.824], [-4.753, -0.903, -9.82], [-3.131, 1.787, -9.809], [-1.593, 4.535, -7.947], [-6.282, -3.636, -7.952], [-1.56, -0.921, -7.925], [-4.71, 4.559, -7.929], [-6.291, 1.83, -7.877], [-4.734, -0.919, -7.874], [-3.132, 1.808, -7.864], [-1.566, 2.717, -7.32], [-6.301, 0.005, -7.314], [-4.71, 2.723, -7.306], [-6.284, -5.442, -7.312], [-3.153, -0.009, -7.304], [-4.725, -2.725, -7.311], [-3.141, 5.446, -7.31], [-4.719, -2.731, -5.436], [-6.299, 0.001, -5.435], [-3.145, -0.006, -5.428], [-4.717, 2.73, -5.43], [-0.008, 0.004, -5.436], [-1.565, 2.729, -5.441], [-3.145, 5.448, -5.439], [-6.292, -3.631, -4.748], [-1.573, 4.54, -4.748], [-4.723, -0.91, -4.755], [-6.293, 1.819, -4.755], [-1.573, -0.908, -4.748], [-3.142, 1.817, -4.756], [-4.718, 4.541, -4.748], [-6.291, -3.632, -2.798], [-1.573, 4.54, -2.798], [-4.718, -0.908, -2.798], [-6.291, 1.816, -2.798], [-1.573, -0.908, -2.798], [-3.145, 1.816, -2.798], [-4.718, 4.54, -2.798], [-4.718, -2.724, -2.226], [-6.291, 0.0, -2.226], [-3.145, 0.0, -2.226], [-4.718, 2.724, -2.226], [0.0, 0.0, -2.226], [-1.573, 2.724, -2.226], [-3.145, 5.448, -2.226], [-4.718, -2.724, -0.334], [-6.291, 0.0, -0.334], [-3.145, 0.0, -0.334], [-4.718, 2.724, -0.334], [0.0, 0.0, -0.334], [-1.573, 2.724, -0.334], [-3.145, 5.448, -0.334], [-6.291, -3.632, 0.334], [-1.573, 4.54, 0.334], [-4.718, -0.908, 0.334], [-6.291, 1.816, 0.334], [-1.573, -0.908, 0.334], [-3.145, 1.816, 0.334], [-4.718, 4.54, 0.334], [-6.291, -3.632, 2.3], [-1.573, 4.54, 2.3], [-4.718, -0.908, 2.3], [-6.291, 1.816, 2.3], [-1.573, -0.908, 2.3], [-3.145, 1.816, 2.3], [-4.718, 4.54, 2.3], [-4.718, -2.724, 2.872], [-6.291, 0.0, 2.872], [-3.145, 0.0, 2.872], [-4.718, 2.724, 2.872], [0.0, 0.0, 2.872], [-1.573, 2.724, 2.872], [-3.145, 5.448, 2.872], [-4.721, -2.709, 4.77], [-6.301, -0.015, 4.789], [-3.161, 0.011, 4.776], [-4.721, 2.724, 4.778], [0.003, -0.004, 4.764], [-1.56, 2.734, 4.784], [-3.139, 5.44, 4.775], [-6.278, -3.64, 5.413], [-1.582, 4.538, 5.464], [-4.722, -0.903, 5.434], [-6.295, 1.803, 5.409], [-1.581, -0.905, 5.394], [-3.132, 1.832, 5.42], [-4.726, 4.55, 5.401], [-1.597, -0.892, 7.329], [-4.752, 4.558, 7.363], [-6.242, -3.668, 7.385], [-6.29, 1.772, 7.392], [-4.719, -2.732, 7.972], [-3.114, 1.866, 7.389], [-4.728, -0.904, 7.48], [-6.306, -0.001, 8.001], [-1.602, 4.544, 7.529], [-4.725, 2.741, 7.872], [-1.59, 8.115, 7.928], [-3.116, 0.052, 7.946], [-3.236, 5.51, 7.984], [-1.505, 2.684, 8.013], [-4.867, 2.842, 9.697], [-1.75, 7.761, 9.752], [-3.811, 5.821, 9.747], [-2.96, 0.369, 9.766], [-0.944, 2.448, 9.82], [-6.469, 2.577, 10.985], [-4.029, 1.554, 10.995], [-4.48, 4.35, 10.983], [-3.46, -1.175, 10.964], [-1.331, 0.77, 10.991], [-2.243, 6.194, 10.993], [-5.556, -2.774, 10.996], [-1.852, 3.57, 11.169], [-6.034, -0.186, 11.186], [-6.062, 4.092, 13.159], [-0.797, 2.263, 13.221], [-3.45, 3.147, 13.226], [-3.923, 5.908, 13.219], [-1.847, 7.717, 13.221], [-2.884, 0.43, 13.226], [-5.519, 1.361, 13.25], [-4.987, -1.39, 13.279], [-1.3, 5.004, 13.318], [-1.862, 3.459, 15.462], [-3.939, 1.649, 15.468], [-1.329, 0.752, 15.436], [-6.027, -0.159, 15.498], [-3.405, -1.059, 15.46], [-2.384, 6.22, 15.485], [-5.521, -2.89, 15.491], [-4.481, 4.388, 15.412], [-6.564, 2.583, 15.45], [-0.804, 2.259, 17.694], [-2.882, 0.454, 17.702], [-1.835, 7.721, 17.672], [-4.976, -1.372, 17.694], [-3.953, 5.887, 17.679], [-1.331, 4.98, 17.667], [-6.03, 4.073, 17.712], [-3.442, 3.18, 17.682], [-5.513, 1.357, 17.689]]}, "structure_relaxed_in_r2scan": {"lattice_angstrom": [[-1.573, 8.172, 0.0], [-6.291, -5.448, 0.0], [0.873, 0.704, 34.65]], "species": ["Re", "Re", "Re", "Re", "Re", "Re", "Re", "Re", "Re", "Re", "Re", "Re", "Re", "Re", "Re", "Re", "Re", "Re", "N", "N", "N", "N", "N", "N", "N", "Ga", "Ga", "Ga", "Ga", "Ga", "Ga", "Ga", "N", "N", "N", "N", "N", "N", "N", "Al", "Al", "Al", "Al", "Al", "Al", "Al", "N", "N", "N", "N", "N", "N", "N", "Ga", "Ga", "Ga", "Ga", "Ga", "Ga", "Ga", "N", "N", "N", "N", "N", "N", "N", "Al", "Al", "Al", "Al", "Al", "Al", "Al", "N", "N", "N", "N", "N", "N", "N", "Ga", "Ga", "Ga", "Ga", "Ga", "Ga", "Ga", "N", "N", "N", "N", "N", "N", "N", "Al", "Al", "Al", "Al", "Al", "Al", "Al", "N", "N", "N", "N", "N", "N", "N", "Ga", "Ga", "Ga", "Ga", "Ga", "Ga", "Ga", "N", "N", "N", "N", "Al", "N", "N", "Al", "N", "Al", "Al", "Al", "Al", "Al", "N", "N", "N", "N", "N", "Re", "Re", "Re", "Re", "Re", "Re", "Re", "Re", "Re", "Re", "Re", "Re", "Re", "Re", "Re", "Re", "Re", "Re", "Re", "Re", "Re", "Re", "Re", "Re", "Re", "Re", "Re", "Re", "Re", "Re", "Re", "Re", "Re", "Re", "Re", "Re"], "cartesian_positions_angstrom": [[-3.175, 5.478, -14.721], [-2.669, 2.761, -14.725], [-6.326, -3.597, -14.772], [-6.849, -0.863, -14.719], [-7.365, 1.844, -14.724], [-4.746, 0.945, -14.744], [-4.204, -1.766, -14.721], [-2.135, 0.022, -14.728], [-5.259, 3.681, -14.71], [-2.196, 4.237, -12.583], [-5.67, -2.155, -12.68], [-6.973, 3.272, -12.654], [-1.631, 1.723, -12.66], [-6.254, 0.458, -12.556], [-3.537, -0.143, -12.555], [-4.41, 2.498, -12.561], [-2.58, 6.999, -12.613], [-4.811, 5.256, -12.532], [-3.166, 5.443, -10.768], [-4.716, -2.685, -10.572], [-7.826, 2.732, -10.558], [-1.586, 2.691, -10.55], [-6.307, 0.061, -10.429], [-3.194, -0.035, -10.422], [-4.665, 2.7, -10.422], [-6.283, -3.627, -9.901], [-1.561, 4.538, -9.885], [-4.725, 4.516, -9.864], [-1.579, -0.891, -9.89], [-6.272, 1.849, -9.812], [-4.758, -0.898, -9.816], [-3.13, 1.782, -9.815], [-1.59, 4.537, -7.92], [-6.285, -3.628, -7.91], [-1.561, -0.92, -7.922], [-4.713, 4.554, -7.907], [-6.289, 1.83, -7.849], [-4.734, -0.914, -7.852], [-3.132, 1.807, -7.85], [-1.567, 2.72, -7.318], [-6.301, 0.006, -7.314], [-4.707, 2.725, -7.31], [-6.289, -5.44, -7.319], [-3.146, -0.011, -7.317], [-4.723, -2.724, -7.312], [-3.144, 5.45, -7.319], [-4.716, -2.731, -5.42], [-6.298, 0.001, -5.421], [-3.142, -0.007, -5.422], [-4.714, 2.728, -5.418], [-0.008, 0.003, -5.425], [-1.567, 2.729, -5.424], [-3.144, 5.449, -5.429], [-6.291, -3.632, -4.757], [-1.574, 4.54, -4.756], [-4.721, -0.91, -4.763], [-6.293, 1.82, -4.764], [-1.573, -0.909, -4.756], [-3.141, 1.814, -4.764], [-4.716, 4.541, -4.755], [-6.291, -3.632, -2.798], [-1.573, 4.54, -2.798], [-4.718, -0.908, -2.798], [-6.291, 1.816, -2.798], [-1.573, -0.908, -2.798], [-3.145, 1.816, -2.798], [-4.718, 4.54, -2.798], [-4.718, -2.724, -2.226], [-6.291, 0.0, -2.226], [-3.145, 0.0, -2.226], [-4.718, 2.724, -2.226], [0.0, 0.0, -2.226], [-1.573, 2.724, -2.226], [-3.145, 5.448, -2.226], [-4.718, -2.724, -0.334], [-6.291, 0.0, -0.334], [-3.145, 0.0, -0.334], [-4.718, 2.724, -0.334], [0.0, 0.0, -0.334], [-1.573, 2.724, -0.334], [-3.145, 5.448, -0.334], [-6.291, -3.632, 0.334], [-1.573, 4.54, 0.334], [-4.718, -0.908, 0.334], [-6.291, 1.816, 0.334], [-1.573, -0.908, 0.334], [-3.145, 1.816, 0.334], [-4.718, 4.54, 0.334], [-6.291, -3.632, 2.3], [-1.573, 4.54, 2.3], [-4.718, -0.908, 2.3], [-6.291, 1.816, 2.3], [-1.573, -0.908, 2.3], [-3.145, 1.816, 2.3], [-4.718, 4.54, 2.3], [-4.718, -2.724, 2.872], [-6.291, 0.0, 2.872], [-3.145, 0.0, 2.872], [-4.718, 2.724, 2.872], [0.0, 0.0, 2.872], [-1.573, 2.724, 2.872], [-3.145, 5.448, 2.872], [-4.721, -2.705, 4.757], [-6.301, -0.019, 4.775], [-3.163, 0.009, 4.763], [-4.723, 2.724, 4.768], [0.007, -0.008, 4.752], [-1.559, 2.734, 4.77], [-3.141, 5.436, 4.766], [-6.274, -3.641, 5.414], [-1.579, 4.538, 5.48], [-4.727, -0.904, 5.463], [-6.293, 1.792, 5.423], [-1.583, -0.907, 5.392], [-3.131, 1.832, 5.418], [-4.735, 4.553, 5.415], [-1.596, -0.896, 7.318], [-4.762, 4.561, 7.362], [-6.252, -3.673, 7.358], [-6.285, 1.77, 7.382], [-4.738, -2.723, 8.042], [-3.117, 1.863, 7.376], [-4.728, -0.894, 7.459], [-6.308, -0.0, 8.1], [-1.603, 4.541, 7.502], [-4.728, 2.742, 7.87], [-1.582, 8.114, 7.913], [-3.121, 0.048, 7.937], [-3.234, 5.499, 7.968], [-1.502, 2.684, 7.996], [-4.836, 2.841, 9.708], [-1.693, 7.752, 9.74], [-3.772, 5.782, 9.763], [-2.922, 0.369, 9.766], [-0.881, 2.408, 9.815], [-6.438, 2.591, 11.012], [-3.958, 1.594, 11.017], [-4.4, 4.326, 11.048], [-3.397, -1.157, 10.978], [-1.272, 0.748, 10.963], [-2.208, 6.173, 10.971], [-5.472, -2.8, 10.965], [-1.806, 3.535, 11.138], [-5.993, -0.19, 11.088], [-6.0, 4.103, 13.164], [-0.725, 2.273, 13.153], [-3.357, 3.141, 13.212], [-3.851, 5.892, 13.191], [-1.778, 7.701, 13.199], [-2.831, 0.422, 13.199], [-5.468, 1.323, 13.184], [-4.959, -1.394, 13.208], [-1.214, 4.967, 13.225], [-1.788, 3.46, 15.454], [-3.883, 1.637, 15.492], [-1.25, 0.744, 15.415], [-5.976, -0.169, 15.46], [-3.356, -1.076, 15.443], [-2.299, 6.188, 15.471], [-5.448, -2.894, 15.477], [-4.404, 4.38, 15.445], [-6.5, 2.56, 15.456], [-0.745, 2.273, 17.633], [-2.807, 0.453, 17.633], [-1.773, 7.715, 17.636], [-4.912, -1.359, 17.626], [-3.879, 5.897, 17.635], [-1.253, 4.99, 17.627], [-5.974, 4.078, 17.643], [-3.374, 3.181, 17.625], [-5.448, 1.351, 17.631]]}}], "notes_on_the_results": {"notes": ["in cells 1 and 2 the two interfaces together hold much more N than the semiconductor's formula gives, as the search could add and remove atoms; a real contact with less N to draw on could have another barrier", "the search could add or remove atoms at the chemical potentials given, as if from a reservoir, and the interface energy includes what that gained; had the two crystals been their only source, with pure elements left over or the alloy's proportions shifted, the same cells would give 2.64 J/m², or less if those elements reacted in turn"]}, "run_times": ["structure search with the learned potential PET-MAD, 3 runs (77 to 171 atoms): 353 to 1,110 s each on 16 vCPUs (AMD EPYC, Intel Xeon).", "r²SCAN relaxation in our DFT code, 2 runs (85 to 171 atoms): 203 to 349 s each on 16 vCPUs (AMD EPYC).", "r²SCAN single point in our DFT code (85 atoms): 374 s on 16 vCPUs (AMD EPYC).", "r²SCAN single point in our DFT code (171 atoms): 366 s on 16 vCPUs (Intel Xeon)."]}